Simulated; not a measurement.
{"formula": "Cs3RbCu2As2", "space_group": "Pm", "property": "refractive index and optical absorption", "method": {"name": "r²SCAN+rVV10 by independent particles, moved to HSE06's gap, without excitons, local fields, phonons or spin–orbit coupling", "program": "dft", "known_error": "In our tests on 54 crystals with direct gaps over 1.2 eV, it missed the refractive index measured below the gap by 3% on average, while Abbe numbers were about a quarter too high, and absorption near the edge was often only half the measured."}, "notes": ["The onsets share the error of HSE06's gap. In our tests on 80 compounds of Cu or Ag, HSE06 missed the measured gap by 0.35 eV on average, and was usually too narrow.", "Coordinates of k are in the reciprocal axes of the conventional cell."], "caution": "Some of these results are doubtful; see the notes after them.", "values": {"refractive_index_at_long_wavelengths": 2.52, "electronic_permittivity": 6.37, "refractive_index_at_589_nm": 3.05, "refractive_index_at_589_nm_by_polarisation": {"at 27° from a": 2.61, "at 48° from c": 3.07, "along b": 3.41}, "birefringence_at_long_wavelengths": 0.273, "birefringence_at_589_nm": 0.794, "abbe_number": null, "onset_of_direct_absorption_at_1_per_μm_eV": 1.75, "onset_above_band_gap_eV": 0.22, "onset_of_direct_absorption_at_10_per_μm_eV": 2.38, "direct_absorption_at_589_nm_per_μm": 2.8, "efficiency_of_an_ideal_solar_cell_0.5_μm_thick_by_direct_absorption_percent": 22.9}, "structure": {"cell": {"a": 6.354, "b": 6.27, "c": 7.056, "beta": 110.68}, "sites": [["Cs", "1a", 0, 0, 0], ["Cs", "1a", 0.351, 0, 0.6766], ["Cs", "1b", 0.08, 0.5, 0.3386], ["Rb", "1b", 0.7374, 0.5, 0.659], ["Cu", "2c", 0.5397, 0.2472, 0.1738], ["As", "1a", 0.7485, 0, 0.4082], ["As", "1b", 0.3472, 0.5, 0.9364]], "relaxed_in": "r²SCAN+rVV10", "starting_structure": "a calculated one from the Open Quantum Materials Database"}, "ground_state": {"method": "r²SCAN+rVV10", "program": "dft", "energy_above_hull_meV_per_atom": 4, "magnetic_order": "none"}, "notes_on_the_results": {"notes": ["Every transition is moved up by 0.48 eV, which makes the least direct gap 1.69 eV, as in HSE06. The band gap in HSE06 is 1.53 eV, and without phonons nothing is absorbed between the two.", "The transition across r²SCAN+rVV10's least direct gap, at the zone-boundary point k = (0, 0, 0.5), is weak: its Kane energy 2|p|²/m is 0.31 eV, as a mean over polarisations. No transition at that point up to 3.0 eV higher has a mean Kane energy of 1 eV.", "Some polarisation reaches 1 per μm at 1.70 eV, and at 2.02 eV all of them do, a spread of 0.32 eV. The first polarisation lies nearly perpendicular to the bc plane and the last along b, 90° apart.", "Up to 9 eV, the mean ε₂, smoothed by 0.1 eV, has a peak of 8.2 at 3.7 eV.", "Light of 589 nm lies above the direct gap, so the index there is the real part of a complex one, which we haven't tested and which can change fast with the wavelength. The mean index rises by 0.3382 from 656 to 486 nm, for an Abbe number of 6.1, which doesn't count, since the crystal absorbs at or near those wavelengths.", "Sunlight (AM1.5G) offers 28.0 mA/cm² above the band gap of 1.53 eV, of which a film 500 nm thick on a mirror, with no reflection at its front, absorbs 20.3 by direct transitions. With only the radiative loss of a perfect absorber with that gap, a film's efficiency would be 22.9%.", "The remaining notes are on the crystal's structure and ground state.", "The crystal's relaxation moved far from the starting structure.", "At its size, the gap in r²SCAN+rVV10 is typically 20 to 40% too narrow, by our tests, and can be under half the real one."]}, "run_times": {"this_property": ["HSE06 single point with band energies (8 atoms, 72 k-points, bands at 3 k-points): 46 s on 16 vCPUs (Intel Xeon).", "r²SCAN+rVV10 single point with independent-particle optics (8 atoms, 72 k-points, 36-point k-mesh for the optics, 98 bands, k·p interpolation between the k-points): 56 s on 4 vCPUs (Intel Xeon).", "r²SCAN+rVV10 single point with independent-particle optics (8 atoms, 72 k-points, 1 k-point for the optics, 14 empty bands): 48 s on 4 vCPUs (Intel Xeon).", "Together these used 19 vCPU-minutes."]}}